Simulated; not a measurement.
{"fragment": "cyclo[C(C(C)2)CHCHC(CH2)CHCH]", "formula": "C10H6", "face": "Ru(0001)", "about": "Part of a network of reactions for the thermal atomic layer deposition of Ru on itself. The slab was cut from the crystal at rev-vdW-DF2's lattice (a = 2.711, c = 4.276 Å), and is 6.4 Å thick, with its lowest 50% of atoms held. In rev-vdW-DF2's tests of this slab with Cl, CO and an adatom, a finer k-mesh than the energies' moved an energy of adsorption by up to 0.01 eV (0.5%), a wider cell (where the site was the same) by 0.01 eV (0.6%), and more held layers by 0.07 eV (3.3%), where the percentages are of those energies' mean size.", "method": "Plane-wave PAW DFT. rev-vdW-DF2 made the structures and vibrations, from starts that learned potentials proposed, and r²SCAN+rVV10, optB88-vdW and RPBE are single points on those structures. optB88-vdW is close kin to rev-vdW-DF2, so their agreement shows little, and RPBE has no dispersion, so it binds large fragments too weakly. A star marks what is adsorbed. Each fragment is alone in its cell on a clean face, where a film that grows is crowded and rough. Energies are electronic, with no zero-point energy unless they say so. The slab is Ru100, with its lowest 50 atoms held, in a cell of 1.59 nm² by 22.5 Å, with a dipole correction. Its k-mesh is 2×2 shifted for structures and 3×3 shifted for energies, which are extrapolated from a Gaussian smearing of 0.2 eV. Each energy had a search for lower electronic states. rev-vdW-DF2's also tested for a magnet, and the other methods have spin only where it found one. Free molecules and solids were relaxed in rev-vdW-DF2 too, in cells and meshes of their own, and each method has one cutoff for them and the slab. Atoms count as bonded within 1.22 times the sum of their covalent radii plus 0.1 Å, and hollows of different stacking aren't told apart. Wavenumbers are with the slab held still, so by the reduced mass the stretch of a bond to one of its atoms is too low, by up to about half where that atom is much the lighter.", "search": "The learned potential PET-MAD relaxed 112 starts, which were made by docking it at random sites. It then tried 96 changes to the lowest. Another learned potential relaxed 144 more starts. DFT relaxed 2 of the proposed structures.", "known_errors": ["Against 9 binding energies of H, O and small molecules on Ru, Rh and Ir, derived from measurements, the mean absolute error was 0.33 eV (29% of the mean size) in rev-vdW-DF2, 0.49 (43%) in r²SCAN+rVV10, 0.33 (29%) in optB88-vdW and 0.29 (25%) in RPBE. In rev-vdW-DF2, all of them were too strong. RPBE's error is mostly that of NH₃ and two alkanes, which it binds too weakly or not at all. In rev-vdW-DF2, 7 differences between them of over 0.2 eV (0.61 on average) were 25% off, and 100% had the right sign. So rev-vdW-DF2 missed our pass mark (0.2 eV and 25%, with differences under 50% off and 85% right in sign). Trends between faces are barely tested. No measured case had a halogen, a precursor or a large ligand, or was on Mo or a compound.", "A random 75 early fragments were searched again, about three times as hard and from another seed. In rev-vdW-DF2 that found a state over 0.1 eV lower (3% of a mean formation energy) in 6 of them, by at most 0.8 eV. The larger ones among them had had about 50 to 65 starts on PET-MAD, where later ones have 112."], "first_starts_that_became_something_else_on_PET-MAD": {"cyclo[C(CCC)CHCHC(CH2)CHCH]*": 8, "cyclo[C(C(C)2)CHCC(CH2)CHCH]* + H*": 3, "[C][C]1[C][CH]2[CH][C]([CH2])[CH][CH][C]12*": 2, "[CH2][C]1[CH][CH][C]([C]2[C][C]2)[CH][CH]1*": 2, "others": 5}, "formation_energy_eV": {"reaction": "10 CH4(g) → cyclo[C(C(C)2)CHCHC(CH2)CHCH]* + 17 H2(g)", "rev-vdW-DF2": 9.01, "r²SCAN+rVV10": 10.13, "optB88-vdW": 9.34, "RPBE": 12.87, "range": "3.86 eV, 37% of their mean size (1.12 eV without RPBE)", "signs": "agree"}, "in_rev-vdW-DF2": {"bonded": "C to 3 Ru (×2); C to 1 Ru (×7)", "bonds_to_the_slab_Å": {"C1–Ru(s)": [1.99, 2.09, 2.1], "C2–Ru(s)": [2.06], "C3–Ru(s)": [1.99, 2.09, 2.1], "C5–Ru(s)": [2.21], "C7–Ru(s)": [2.31], "C9–Ru(s)": [2.19], "C10–Ru(s)": [2.24], "C13–Ru(s)": [2.31], "C15–Ru(s)": [2.21]}, "own_bonds_Å": {"C1–C2": 1.5, "C2–C3": 1.5, "C2–C4": 1.46, "C4–C5": 1.45, "C5–C7": 1.43, "C7–C9": 1.46, "C9–C10": 1.44, "C9–C13": 1.46, "C4–C15": 1.45, "C13–C15": 1.43}, "bader_charge_e": -1.38, "bader_charges_e": {"C1": -0.49, "C2": -0.08, "C3": -0.49, "C4": -0.04, "C5": -0.1, "C7": -0.1, "C9": -0.07, "C10": -0.16, "C13": -0.1, "C15": -0.1}, "work_function_eV": {"clean": 5.29, "with_it": 4.68}, "d_band_centre_of_the_bonded_atoms_when_clean_eV": -1.46, "largest_move_of_a_slab_atom_Å": 0.15, "wavenumbers_cm-1": "91 147 198 285 307 317 338 372 400 433 467 483 507 536 579 601 625 649 676 706 725 756 773 793 831 856 903 941 955 990 1003 1066 1109 1198 1221 1237 1294 1357 1379 1387 1412 1454 2990 3025 3026 3063 3077 3078", "poses_and_their_eV_above_it_on_the_structures_mesh": [["C to 3 Ru (×2); C to 1 Ru (×7)", 0.0], ["C to 3 Ru (×2); C to 1 Ru (×7)", 0.32]], "structure_Å": "C1 0.00 0.00 1.29; C2 1.13 -0.78 1.89; C3 1.24 -2.14 1.30; C4 2.38 -0.06 2.14; C5 2.39 1.39 2.26; H6 1.48 1.89 2.61; C7 3.62 2.10 2.21; H8 3.63 3.15 2.53; C9 4.90 1.40 2.18; C10 6.14 2.12 2.19; H11 6.12 3.17 2.50; H12 7.04 1.58 2.50; C13 4.87 -0.06 2.21; H14 5.78 -0.57 2.53; C15 3.64 -0.77 2.26; H16 3.61 -1.80 2.61; Ru(s) -1.43 -0.69 0.09; Ru(s) -0.02 1.72 0.11; Ru(s) 1.38 -0.63 -0.15; Ru(s) -0.07 -3.04 0.09; Ru(s) 2.72 -3.02 0.11; Ru(s) 2.71 1.77 0.11; Ru(s) 5.47 1.72 0.09; Ru(s) 4.13 -0.69 0.11"}, "run_times": ["a search for a fragment's poses with the learned potential PET-MAD (116 atoms): 759 s on 16 vCPUs (AMD EPYC).", "relaxations with a learned potential, and not DFT (116 atoms): 30 s on one shared H100.", "rev-vdW-DF2 relaxation of a slab, 3 runs (100 to 116 atoms): 82 to 141 s each on 16 vCPUs (AMD EPYC).", "rev-vdW-DF2 single point on a slab, with a search for lower electronic states, 3 runs (100 to 116 atoms): 38 to 1,061 s each on 16 vCPUs (AMD EPYC).", "r²SCAN+rVV10 single point on a slab, with a search for lower electronic states, 2 runs (100 to 116 atoms): 295 to 389 s each on 16 vCPUs (AMD EPYC).", "optB88-vdW single point on a slab, with a search for lower electronic states, 2 runs (100 to 116 atoms): 97 to 133 s each on 16 vCPUs (AMD EPYC).", "RPBE single point on a slab, with a search for lower electronic states, 2 runs (100 to 116 atoms): 71 to 83 s each on 16 vCPUs (AMD EPYC).", "rev-vdW-DF2 force constants of an adsorbate by finite differences in the DFT code, 3 runs (116 atoms): 1,101 to 1,323 s each on 16 vCPUs (AMD EPYC, Intel Xeon)."]}